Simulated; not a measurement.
{"subject": "A step of wet etching: the Si–Si bond of Si(SiH₃)₂(OH)–SiH₃, attacked in water by HF, with 2 further water molecules", "context": "The cluster is a free molecule that stands for one site of silicon, with no lattice to hold it. The etchant is met in dilute HF. Clusters and etchants are crossed systematically, so this needn't be a workable etch, and one step's rate isn't a film's etch rate.", "cluster_smiles": "O[Si:1]([SiH3])([SiH3])[SiH3:2]", "etchant_smiles": "[FH:3]", "numbered_atoms": "1 is the centre, 2 leaves it, and 3 or an atom like it attacks. Protons on N, O, S and halogens are free to move, so the names are of the starting forms.", "total_charge": 0, "method": {"search": "A learned potential (OrbMol-v2), with a correction for the solvent that we fitted to DFT, searched at random for the complexes, intermediates and saddles, with protons passing directly or by way of the other molecules. It kept only paths on which the named etchant breaks the named bond, though a water may bind the centre too, and which leave the cluster's other bonds whole. So an attack by another of the molecules, on another bond or on a capping group may be faster. Most of that search ran on a quicker network that we taught to copy the potential, which then refined the lowest. All structures are closed shells, so no path by way of radicals, or of the solid's own electrons and holes, was searched.", "structures_and_vibrations": "B3LYP-D4 in PySCF, in a C-PCM continuum of water with SMD's radii (but at least 2 Å for metals), then converged the lowest candidates, followed each saddle downhill to both its ends by relaxations in short steps, and gave the vibrations, by differences of its forces. Its basis is def2-SVP on H to F, and def2-TZVP on heavier atoms without the main groups' f functions, with diffuse functions on N, chalcogens and halogens. Every structure, vibration and energy here is from DFT or beyond. ", "energies": "Final energies are single points by PySCF, in the def2-TZVPD basis with density fitting, in SMD's continuum of water at 25 °C, with SMD18's radii for Br and I and at least 2 Å for each metal. Elements past Kr have def2's scalar-relativistic core potentials, and there is no other relativity, no spin–orbit coupling and no counterpoise correction. The second continuum is C-PCM, with 1.2 times the van der Waals radii (1.32 Å for H, and at least 2.4 Å for metals) and no surface tensions. The values in a vacuum are on the same structures. There most ions with two or more negative charges don't bind their last electrons, which only the basis holds in. CCSD(T) is a composite estimate of its basis limit in a vacuum, with ωB97M-V's solvation energy added: Hartree–Fock in quadruple zeta, MP2's correlation extrapolated from triple and quadruple zeta (both by PySCF), and Psi4's DLPNO-CCSD(T) less its local MP2 in triple zeta, with its normal cut-offs, but for a tight one on pairs and looser ones on triples. The bases are jun-cc-pV(n+d)Z for H, B to F and Al to Cl, cc-pwCVnZ for the d block, and aug-cc-pwCVnZ less its highest diffuse shell for the heavier p block, with core potentials from Cu on. The d block's outer cores and the heavier p block's d shells are correlated, and other cores are frozen. On 14 small reactions of ours, the local approximation was 0.014 eV (0.6% of their mean size) from canonical CCSD(T) on average, and at most 0.04 eV (3%), and bound every complex a little too weakly.", "charges_and_bond_orders": "Charges, Wiberg's bond orders (both in intrinsic atomic orbitals) and frontier levels are ωB97M-V's in SMD. Atoms are numbered by their lines in that point's own structure, and angles are in degrees.", "free_energies": "A free energy adds to each method's energy the zero-point and thermal terms of a rigid rotor and harmonic oscillator, with Grimme's free-rotor entropy for soft modes, at 1 mol/L. Each state is the lowest arrangement that was found for it, with no symmetry number or entropy of conformers, so values are for one bond. Changes of conformer and of hydrogen bonds, the moves of protons away from an intermediate's centre or within the reactants' and products' complexes, and a metal's uptake of water are all taken to be fast.", "barriers_and_rates": "The barrier is the largest rise in free energy along the path, from the separate reactants, their complex, or any intermediate that is reached before that rise's top. B3LYP-D4, with estimated thermal terms, judges which minima off the path are so reached. But where such a minimum seemed deep enough to raise the barrier, and its way in lay within about 30 kJ/mol of that top, ωB97M-V at 25 °C settles it for all methods. Every method's barrier is along the path that is lowest by ωB97M-V, which needn't be its own lowest. Rates are Eyring's, with no tunnelling or recrossing. The continuum is that of pure water at 25 °C at every temperature, which is a rough stand-in for a hot or concentrated bath, and its own entropy is counted in the energy. Bringing molecules together costs a gas's entropy here, so a barrier from the separate reactants probably grows too fast with temperature, by roughly 15 kJ/mol in 100 K, and these rates give no reliable activation energy."}, "known_errors": "These calculations missed their check against measurements, in every method. On 31 measured rates of molecules in water, ωB97M-V's barriers are 13 kJ/mol (17%) off on average, which is over a hundredfold in rate. It orders 49 of 53 clearly different pairs of molecules' rates rightly, but its differences are about as far off as the measured ones are large. Against 19 etch rates of Si, Ge and their compounds, each taken as one site's barrier, it's 27 kJ/mol (30%) off, and orders only 16 of 21 clear pairs rightly, so it doesn't predict selectivities. Its 22 activation energies are 30 kJ/mol (51%) too low on average. No molecule tested an oxidation, fluoride's attack on Si, or any bond of Si or Ge but Si–O, and nothing tested HfO₂, ZrO₂, a low-k film or any III–V compound but AlN. For Si–Si and Si–H bonds, ωB97M-V's barriers are 4 kJ/mol (5%) off on average against five etch rates of silicon, in baths with no oxidant. In our own tests, three new searches in place of the one, with an earlier and less thorough way of following them up, moved 102 barriers by 4 kJ/mol (6%) on average, 13 of them by over 10, and by at most 26. Converging and vibrating the structures again in a triple-zeta basis on every atom moved 21 smaller cases' barriers by 1.2 kJ/mol (1.4%) on average, and by at most 4. The forces leave out the grid's response. Adding it, on a finer grid, moved 34 structures' free energies by 0.3 kJ/mol on average (0.4% of a typical barrier), and by at most 3.", "separate_reactants": {"about": "The zero of every level is the cluster alone at 1 mol/L, and the etchant together with its waters at 1 mol/L, each in the continuum.", "cluster": {"centre": "Si2", "centre's_charge": 0.52, "centre's_neighbours": [{"atoms": "Si2–Si5", "group": "SiH₃, which leaves", "length_ang": 2.355, "bond_order": 0.95, "charge": 0.36}, {"atoms": "Si2–O1", "group": "OH", "length_ang": 1.682, "bond_order": 0.74, "charge": -0.9, "hydrogen_bonds_accepted": 0, "angle_from_the_leaving_atom": 111}, {"atoms": "Si2–Si3", "group": "SiH₃", "length_ang": 2.348, "bond_order": 0.97, "charge": 0.39, "angle_from_the_leaving_atom": 110}, {"atoms": "Si2–Si4", "group": "SiH₃", "length_ang": 2.355, "bond_order": 0.95, "charge": 0.36, "angle_from_the_leaving_atom": 109}], "highest_filled_eV": -9.275, "lowest_empty_eV": 0.667}, "etchant_with_its_waters": {"molecules": "HF + 2 H₂O", "highest_filled_eV": -11.916}}, "mechanism": "associative: the centre takes a new group, and the bond breaks afterwards", "lowest_path_found": [{"point": "the reactants' complex", "molecules": "Si₄H₁₀O + HF + 2 H₂O", "free_energy_at_25_C_kJ_per_mol": {"ωB97M-V": 21.9, "PBE0-D3(BJ)": 17.0, "r²SCAN-D4": 14.8, "LC-ωPBE-D3(BJ)": 22.4, "CCSD(T)": 24.6, "ωB97M-V in C-PCM": 24.3}, "energy_without_thermal_terms_by_ωB97M-V_kJ_per_mol": -31.3, "centre": "Si2", "centre's_charge": 0.49, "centre's_neighbours": [{"atoms": "Si2–Si5", "group": "SiH₃, which leaves", "length_ang": 2.355, "bond_order": 0.95, "charge": 0.35}, {"atoms": "Si2–O1", "group": "OH", "length_ang": 1.681, "bond_order": 0.73, "charge": -0.88, "hydrogen_bonds_accepted": 1, "angle_from_the_leaving_atom": 110}, {"atoms": "Si2–Si3", "group": "SiH₃", "length_ang": 2.354, "bond_order": 0.96, "charge": 0.37, "angle_from_the_leaving_atom": 110}, {"atoms": "Si2–Si4", "group": "SiH₃", "length_ang": 2.348, "bond_order": 0.98, "charge": 0.39, "angle_from_the_leaving_atom": 110}]}, {"point": "saddle 1", "what": "Between the two ends of its descents, Si2–F6 forms, H19 moves from F6 to O7 and H20 moves from O7 to O8.", "unstable_mode_per_cm": "515i", "that_mode_mostly_changes": ["O7–H20", "O8–H20"], "free_energy_at_25_C_kJ_per_mol": {"ωB97M-V": 70.7, "PBE0-D3(BJ)": 70.5, "r²SCAN-D4": 59.7, "LC-ωPBE-D3(BJ)": 76.9, "CCSD(T)": 87.2, "ωB97M-V in C-PCM": 82.5}, "energy_without_thermal_terms_by_ωB97M-V_kJ_per_mol": 14.2, "centre": "Si2", "centre's_charge": 0.69, "centre's_neighbours": [{"atoms": "Si2–Si5", "group": "SiH₃, which leaves", "length_ang": 2.356, "bond_order": 0.93, "charge": 0.34}, {"atoms": "Si2–O1", "group": "OH", "length_ang": 1.727, "bond_order": 0.65, "charge": -0.84, "hydrogen_bonds_accepted": 1, "angle_from_the_leaving_atom": 118}, {"atoms": "Si2–Si3", "group": "SiH₃", "length_ang": 2.431, "bond_order": 0.85, "charge": 0.19, "angle_from_the_leaving_atom": 96}, {"atoms": "Si2–Si4", "group": "SiH₃", "length_ang": 2.356, "bond_order": 0.93, "charge": 0.35, "angle_from_the_leaving_atom": 119}, {"atoms": "Si2–F6", "group": "F", "length_ang": 1.939, "bond_order": 0.27, "charge": -0.64, "hydrogen_bonds_accepted": 1, "angle_from_the_leaving_atom": 85}], "other_changing_bonds": [{"atoms": "F6–H19", "length_ang": 1.522, "bond_order": 0.15}, {"atoms": "O7–H20", "length_ang": 1.213, "bond_order": 0.41}, {"atoms": "O8–H20", "length_ang": 1.206, "bond_order": 0.42}]}, {"point": "intermediate 1", "what": "an adduct", "molecules": "Si₄H₁₀OF⁻ + H₃O⁺ + H₂O", "free_energy_at_25_C_kJ_per_mol": {"ωB97M-V": 67.6, "PBE0-D3(BJ)": 68.2, "r²SCAN-D4": 58.1, "LC-ωPBE-D3(BJ)": 76.0, "CCSD(T)": 81.2, "ωB97M-V in C-PCM": 79.8}, "energy_without_thermal_terms_by_ωB97M-V_kJ_per_mol": 7.8, "centre": "Si2", "centre's_charge": 0.74, "centre's_neighbours": [{"atoms": "Si2–Si5", "group": "SiH₃, which leaves", "length_ang": 2.356, "bond_order": 0.93, "charge": 0.32}, {"atoms": "Si2–O1", "group": "OH", "length_ang": 1.747, "bond_order": 0.61, "charge": -0.81, "hydrogen_bonds_accepted": 1, "angle_from_the_leaving_atom": 119}, {"atoms": "Si2–Si3", "group": "SiH₃", "length_ang": 2.469, "bond_order": 0.81, "charge": 0.16, "angle_from_the_leaving_atom": 92}, {"atoms": "Si2–Si4", "group": "SiH₃", "length_ang": 2.358, "bond_order": 0.93, "charge": 0.33, "angle_from_the_leaving_atom": 120}, {"atoms": "Si2–F6", "group": "F", "length_ang": 1.826, "bond_order": 0.34, "charge": -0.65, "hydrogen_bonds_accepted": 1, "angle_from_the_leaving_atom": 90}], "imaginary_modes_counted_as_real_per_cm": ["31i"]}, {"point": "saddle 2", "what": "Between the two ends of its descents, Si2–Si5 breaks, H9 moves from O1 to Si5 and H22 moves from O8 to O1.", "unstable_mode_per_cm": "58i", "that_mode_mostly_changes": ["Si2–Si5", "Si5–H9"], "free_energy_at_25_C_kJ_per_mol": {"ωB97M-V": 105.9, "PBE0-D3(BJ)": 109.2, "r²SCAN-D4": 102.8, "LC-ωPBE-D3(BJ)": 124.7, "CCSD(T)": 121.1, "ωB97M-V in C-PCM": 120.6}, "energy_without_thermal_terms_by_ωB97M-V_kJ_per_mol": 50.7, "centre": "Si2", "centre's_charge": 1.09, "centre's_neighbours": [{"atoms": "Si2–Si5", "group": "SiH₃, which leaves", "length_ang": 3.616, "bond_order": 0.09, "charge": -0.24}, {"atoms": "Si2–O1", "group": "OH", "length_ang": 1.681, "bond_order": 0.68, "charge": -0.87, "hydrogen_bonds_accepted": 1, "angle_from_the_leaving_atom": 64}, {"atoms": "Si2–Si3", "group": "SiH₃", "length_ang": 2.356, "bond_order": 0.94, "charge": 0.34, "angle_from_the_leaving_atom": 79}, {"atoms": "Si2–Si4", "group": "SiH₃", "length_ang": 2.357, "bond_order": 0.93, "charge": 0.33, "angle_from_the_leaving_atom": 81}, {"atoms": "Si2–F6", "group": "F", "length_ang": 1.642, "bond_order": 0.6, "charge": -0.59, "hydrogen_bonds_accepted": 0, "angle_from_the_leaving_atom": 165}], "other_changing_bonds": [{"atoms": "O1–H22", "length_ang": 1.53, "bond_order": 0.18}, {"atoms": "Si5–H9", "length_ang": 2.312, "bond_order": 0.15}, {"atoms": "O8–H22", "length_ang": 1.031, "bond_order": 0.64}]}, {"point": "the products' complex", "molecules": "Si₃H₇OF + SiH₄ + 2 H₂O", "free_energy_at_25_C_kJ_per_mol": {"ωB97M-V": -87.1, "PBE0-D3(BJ)": -61.7, "r²SCAN-D4": -77.1, "LC-ωPBE-D3(BJ)": -71.0, "CCSD(T)": -79.6, "ωB97M-V in C-PCM": -83.7}, "energy_without_thermal_terms_by_ωB97M-V_kJ_per_mol": -131.7, "centre": "Si2", "centre's_charge": 1.12, "centre's_neighbours": [{"atoms": "Si2–Si5", "group": "SiH₄, which leaves", "length_ang": 4.124, "bond_order": 0, "charge": 0.57}, {"atoms": "Si2–O1", "group": "OH", "length_ang": 1.635, "bond_order": 0.82, "charge": -0.92, "hydrogen_bonds_accepted": 0}, {"atoms": "Si2–Si3", "group": "SiH₃", "length_ang": 2.36, "bond_order": 0.93, "charge": 0.31}, {"atoms": "Si2–Si4", "group": "SiH₃", "length_ang": 2.355, "bond_order": 0.94, "charge": 0.34}, {"atoms": "Si2–F6", "group": "F", "length_ang": 1.647, "bond_order": 0.58, "charge": -0.6, "hydrogen_bonds_accepted": 0}]}], "barrier": {"at_25_C_kJ_per_mol": {"ωB97M-V": 105.9, "PBE0-D3(BJ)": 109.2, "r²SCAN-D4": 102.8, "LC-ωPBE-D3(BJ)": 124.7, "CCSD(T)": 121.1, "ωB97M-V in C-PCM": 120.6}, "range_over_the_methods_kJ_per_mol": 21.9, "that_range_as_percent_of_ωB97M-V's_barrier": 21, "by_ωB97M-V_it_runs": "from the separate reactants to saddle 2", "its_parts_by_ωB97M-V_kJ_per_mol": {"energy_in_a_vacuum": 72.1, "the_continuum": -21.4, "zero_point_energy": 4.1, "thermal_enthalpy": -2.2, "minus_T_times_entropy": 53.4}, "the_same_rise_by_the_structures'_B3LYP-D4_kJ_per_mol": 124.1}, "rates": [{"celsius": 25, "barrier_by_ωB97M-V_kJ_per_mol": 105.9, "log10_of_the_rate_per_second_with_1_mol_per_L_of_etchant": {"ωB97M-V": -5.8, "PBE0-D3(BJ)": -6.3, "r²SCAN-D4": -5.2, "LC-ωPBE-D3(BJ)": -9.1, "CCSD(T)": -8.4, "ωB97M-V in C-PCM": -8.3}, "log10_of_the_dilute_rate_constant_from_the_separate_reactants_by_ωB97M-V_L_per_mol_s": -5.8}, {"celsius": 80, "barrier_by_ωB97M-V_kJ_per_mol": 116.0, "log10_of_the_rate_per_second_with_1_mol_per_L_of_etchant": {"ωB97M-V": -4.3, "PBE0-D3(BJ)": -4.8, "r²SCAN-D4": -3.8, "LC-ωPBE-D3(BJ)": -7.1, "CCSD(T)": -6.5, "ωB97M-V in C-PCM": -6.5}}], "another_path": {"mechanism": "associative: the centre takes a new group, and the bond breaks afterwards", "points": ["the reactants' complex", {"point": "saddle 3", "what": "Between the two ends of its descents, Si2–F6 forms, H19 moves from O7 to O1 and H21 moves from F6 to O7.", "unstable_mode_per_cm": "116i", "that_mode_mostly_changes": ["Si2–F6"], "free_energy_at_25_C_kJ_per_mol": {"ωB97M-V": 89.2, "PBE0-D3(BJ)": 93.2, "r²SCAN-D4": 84.0, "LC-ωPBE-D3(BJ)": 92.5, "CCSD(T)": 104.4, "ωB97M-V in C-PCM": 94.9}, "energy_without_thermal_terms_by_ωB97M-V_kJ_per_mol": 30.3, "centre": "Si2", "centre's_charge": 0.54, "centre's_neighbours": [{"atoms": "Si2–Si5", "group": "SiH₃, which leaves", "length_ang": 2.376, "bond_order": 0.93, "charge": 0.3}, {"atoms": "Si2–O1", "group": "OH₂", "length_ang": 1.752, "bond_order": 0.6, "charge": -0.71, "hydrogen_bonds_accepted": 0, "angle_from_the_leaving_atom": 99}, {"atoms": "Si2–Si3", "group": "SiH₃", "length_ang": 2.34, "bond_order": 0.96, "charge": 0.41, "angle_from_the_leaving_atom": 105}, {"atoms": "Si2–Si4", "group": "SiH₃", "length_ang": 2.339, "bond_order": 0.96, "charge": 0.4, "angle_from_the_leaving_atom": 105}, {"atoms": "Si2–F6", "group": "F", "length_ang": 2.284, "bond_order": 0.14, "charge": -0.71, "hydrogen_bonds_accepted": 1, "angle_from_the_leaving_atom": 178}], "other_changing_bonds": [{"atoms": "O1–H19", "length_ang": 1.047, "bond_order": 0.6}, {"atoms": "F6–H21", "length_ang": 1.531, "bond_order": 0.15}, {"atoms": "O7–H19", "length_ang": 1.472, "bond_order": 0.22}]}, {"point": "intermediate 2", "what": "an adduct", "molecules": "Si₄H₁₁OF + 2 H₂O", "free_energy_at_25_C_kJ_per_mol": {"ωB97M-V": 57.5, "PBE0-D3(BJ)": 63.3, "r²SCAN-D4": 55.5, "LC-ωPBE-D3(BJ)": 66.0, "CCSD(T)": 68.1, "ωB97M-V in C-PCM": 62.9}, "energy_without_thermal_terms_by_ωB97M-V_kJ_per_mol": 1.6, "centre": "Si2", "centre's_charge": 0.74, "centre's_neighbours": [{"atoms": "Si2–Si5", "group": "SiH₃, which leaves", "length_ang": 2.446, "bond_order": 0.83, "charge": 0.19}, {"atoms": "Si2–O1", "group": "OH₂", "length_ang": 1.806, "bond_order": 0.51, "charge": -0.7, "hydrogen_bonds_accepted": 0, "angle_from_the_leaving_atom": 90}, {"atoms": "Si2–Si3", "group": "SiH₃", "length_ang": 2.359, "bond_order": 0.93, "charge": 0.33, "angle_from_the_leaving_atom": 93}, {"atoms": "Si2–Si4", "group": "SiH₃", "length_ang": 2.36, "bond_order": 0.93, "charge": 0.33, "angle_from_the_leaving_atom": 93}, {"atoms": "Si2–F6", "group": "F", "length_ang": 1.759, "bond_order": 0.4, "charge": -0.67, "hydrogen_bonds_accepted": 0, "angle_from_the_leaving_atom": 172}]}, {"point": "saddle 4", "what": "Between the two ends of its descents, Si2–Si5 breaks, H19 moves from O1 to O8 and H23 moves from O8 to Si5.", "unstable_mode_per_cm": "138i", "that_mode_mostly_changes": ["O8–H19", "O1–H19"], "free_energy_at_25_C_kJ_per_mol": {"ωB97M-V": 110.8, "PBE0-D3(BJ)": 112.5, "r²SCAN-D4": 105.3, "LC-ωPBE-D3(BJ)": 126.4, "CCSD(T)": 128.7, "ωB97M-V in C-PCM": 119.2}, "energy_without_thermal_terms_by_ωB97M-V_kJ_per_mol": 60.8, "centre": "Si2", "centre's_charge": 1.02, "centre's_neighbours": [{"atoms": "Si2–Si5", "group": "SiH₃, which leaves", "length_ang": 3.436, "bond_order": 0.15, "charge": -0.23}, {"atoms": "Si2–O1", "group": "OH₂", "length_ang": 1.719, "bond_order": 0.63, "charge": -0.75, "hydrogen_bonds_accepted": 0, "angle_from_the_leaving_atom": 91}, {"atoms": "Si2–Si3", "group": "SiH₃", "length_ang": 2.346, "bond_order": 0.96, "charge": 0.38, "angle_from_the_leaving_atom": 71}, {"atoms": "Si2–Si4", "group": "SiH₃", "length_ang": 2.354, "bond_order": 0.94, "charge": 0.36, "angle_from_the_leaving_atom": 75}, {"atoms": "Si2–F6", "group": "F", "length_ang": 1.653, "bond_order": 0.57, "charge": -0.6, "hydrogen_bonds_accepted": 0, "angle_from_the_leaving_atom": 171}], "other_changing_bonds": [{"atoms": "O1–H19", "length_ang": 1.105, "bond_order": 0.52}, {"atoms": "Si5–H23", "length_ang": 2.305, "bond_order": 0.15}, {"atoms": "O8–H19", "length_ang": 1.339, "bond_order": 0.3}], "other_imaginary_modes_counted_as_real_per_cm": ["90i"]}, "the products' complex"], "barrier_at_25_C_kJ_per_mol": {"ωB97M-V": 110.8, "PBE0-D3(BJ)": 112.5, "r²SCAN-D4": 105.3, "LC-ωPBE-D3(BJ)": 126.4, "CCSD(T)": 128.7, "ωB97M-V in C-PCM": 119.2}}, "net_reaction": {"about": "That bond's reaction with the neutral reagent, between separate molecules in the continuum with no explicit water, each at 1 mol/L but for water, which is pure. Against eight measured equilibria, ωB97M-V's net reactions are 28 kJ/mol (109%) too favourable for the four in which HF replaces a borate's OH, and 6 (47%) off on average for the rest. Against the NBS tables (Wagman et al., J. Phys. Chem. Ref. Data 11, Suppl. 2, 1982), ωB97M-V in SMD hydrates a lone HF 14 kJ/mol (43%) too weakly, and a water 4 kJ/mol (16%) too strongly, which by itself makes the side with HF too high.", "smiles": "F + O[Si]([SiH3])([SiH3])[SiH3] >> O[Si](F)([SiH3])[SiH3] + [SiH4]", "free_energy_at_25_C_kJ_per_mol": {"ωB97M-V": -133.3, "PBE0-D3(BJ)": -108.3, "r²SCAN-D4": -126.1, "LC-ωPBE-D3(BJ)": -116.9, "CCSD(T)": -126.3, "ωB97M-V in C-PCM": -134.7}, "energy_without_thermal_terms_by_ωB97M-V_kJ_per_mol": -126.2}, "other_saddles_or_held_points": {"about": "These are the structures' own B3LYP-D4 energies, with no thermal terms, above the reactants' complex. None is on the paths above.", "list": [{"between": ["intermediate 1", "an intermediate with the bond broken and a new group on the centre"], "is_a_saddle": true, "energy_kJ_per_mol": 104.3, "changing_bonds_ang": ["Si–Si 3.62"]}, {"between": ["the reactants' complex", "the products' complex"], "is_a_saddle": true, "energy_kJ_per_mol": 123.3, "changing_bonds_ang": ["Si–Si 3.43", "Si–H 2.42", "O–H 1.31", "O–H 1.12"]}]}, "starts_in_the_search": 8639, "series": ["Si–SiH₃, with OH or SiH₃ on the centre, in which what changes is the number of SiH₃ groups on the centre", "Si(OH)–SiH₃, with SiH₃ or GeH₃ on the centre, in which what changes is the number of GeH₃ groups on the centre", "M(OH) with three M′H₃ groups, one of which leaves, in which what changes is the elements M and M′", "Si(SiH₃)(OH)R–SiH₃, in which what changes is the group R on the centre", "Si(SiH₃)₂(OH)–SiH₃ with each etchant"], "structures_ang": {"the separate cluster": ["O 1.769 0.957 -0.796", "Si 0.400 0.199 -0.180", "Si 0.738 -2.098 -0.523", "Si 0.139 0.630 2.121", "Si -1.545 0.896 -1.312", "H 1.812 1.925 -0.749", "H 1.955 -2.570 0.191", "H -0.440 -2.839 0.001", "H 0.890 -2.403 -1.970", "H 1.317 0.153 2.893", "H -0.026 2.088 2.373", "H -1.073 -0.075 2.619", "H -1.761 2.358 -1.143", "H -2.724 0.178 -0.758", "H -1.449 0.602 -2.767"], "the reactants' complex": ["O 0.472 -0.844 -0.714", "Si -0.079 -0.532 0.844", "Si -1.820 -2.007 1.422", "Si 1.758 -0.821 2.276", "Si -0.853 1.688 0.976", "F 0.526 1.764 -3.452", "O 2.158 0.951 -1.855", "O -1.208 -0.291 -2.718", "H -0.195 -0.713 -1.447", "H -1.362 -3.422 1.373", "H -2.967 -1.855 0.486", "H -2.291 -1.706 2.800", "H 2.281 -2.212 2.201", "H 1.331 -0.545 3.673", "H 2.855 0.117 1.917", "H -1.989 1.906 0.040", "H -1.316 1.991 2.357", "H 0.232 2.642 0.619", "H 1.233 1.465 -2.783", "H 2.392 1.627 -1.198", "H 1.646 0.260 -1.358", "H -2.058 0.042 -2.390", "H -0.744 0.497 -3.070"], "saddle 1": ["O -0.456 1.161 -0.933", "Si -0.231 -0.487 -0.465", "Si 1.045 -1.161 -2.422", "Si -1.981 -2.040 -0.740", "Si 1.466 -0.953 1.101", "F -1.265 0.057 1.083", "O -0.794 2.045 2.559", "O 0.182 3.135 0.647", "H -0.162 1.361 -1.835", "H 1.400 -2.609 -2.275", "H 0.343 -1.062 -3.744", "H 2.351 -0.456 -2.632", "H -1.731 -3.018 -1.839", "H -3.238 -1.315 -1.088", "H -2.259 -2.832 0.491", "H 2.639 -1.658 0.510", "H 1.974 0.333 1.664", "H 0.995 -1.775 2.252", "H -1.017 1.184 2.075", "H -0.251 2.663 1.668", "H -0.141 1.823 3.245", "H 1.150 3.197 0.709", "H -0.019 2.406 -0.030"], "intermediate 1": ["O -0.720 0.321 -1.244", "Si 0.607 -0.003 -0.156", "Si 1.753 2.107 -0.732", "Si 2.441 -1.310 -0.856", "Si 0.397 0.613 2.109", "F -0.300 -1.553 0.175", "O -2.774 -1.787 1.065", "O -3.127 -0.223 -0.866", "H -0.665 1.155 -1.733", "H 3.023 2.240 0.048", "H 0.992 3.370 -0.449", "H 2.169 2.247 -2.167", "H 2.269 -1.641 -2.302", "H 3.730 -0.570 -0.741", "H 2.611 -2.606 -0.138", "H 0.221 -0.516 3.067", "H 1.572 1.406 2.569", "H -0.799 1.494 2.262", "H -1.799 -1.798 0.900", "H -2.892 -1.362 1.930", "H -3.107 -0.875 -0.045", "H -2.110 0.000 -1.066", "H -3.490 -0.707 -1.630"], "saddle 2": ["O -0.328 1.407 -0.756", "Si -0.043 1.483 0.898", "Si -2.048 1.539 2.135", "Si 1.566 -0.094 1.590", "Si -1.668 -1.529 -0.270", "F 0.675 2.954 1.020", "O 1.505 -1.683 -2.182", "O 1.527 0.811 -2.410", "H -0.886 0.565 -0.862", "H -3.213 1.769 1.244", "H -1.989 2.646 3.132", "H -2.222 0.261 2.867", "H 0.924 -1.401 1.877", "H 2.248 0.384 2.824", "H 2.585 -0.274 0.523", "H -1.939 -2.191 1.068", "H -0.669 -2.570 -0.790", "H -2.883 -2.041 -1.028", "H 1.540 -0.244 -2.336", "H 0.718 -1.945 -1.658", "H 2.389 1.148 -2.103", "H 0.807 1.137 -1.747", "H 1.404 -2.133 -3.037"], "the products' complex": ["O -0.138 -0.643 -1.549", "Si 1.420 -0.354 -1.145", "Si 1.676 1.657 0.062", "Si 2.323 -2.288 -0.150", "Si -1.685 -1.728 1.196", "F 2.269 -0.130 -2.538", "O -1.831 1.378 -1.551", "O -2.191 2.082 1.075", "H -2.699 -1.176 0.268", "H 0.910 1.594 1.334", "H 3.113 1.871 0.380", "H 1.185 2.809 -0.741", "H 1.905 -2.364 1.273", "H 1.853 -3.508 -0.859", "H 3.807 -2.234 -0.209", "H -2.364 -2.187 2.436", "H -0.695 -0.684 1.550", "H -0.998 -2.883 0.570", "H -0.785 0.124 -1.579", "H -1.460 2.144 -2.016", "H -1.954 1.678 -0.616", "H -1.421 1.800 1.594", "H -2.239 3.041 1.214"], "saddle 3": ["O -0.916 0.208 -0.676", "Si 0.504 0.049 0.338", "Si 2.180 1.601 -0.168", "Si -0.005 -0.349 2.586", "Si 1.311 -2.026 -0.493", "F -0.324 2.039 1.094", "O -2.376 2.207 -0.286", "O -1.688 -1.510 -2.379", "H -1.207 -0.504 -1.360", "H 1.655 2.603 -1.133", "H 3.364 0.952 -0.803", "H 2.663 2.302 1.050", "H 0.349 -1.737 3.002", "H 0.724 0.580 3.487", "H -1.469 -0.185 2.797", "H 0.384 -3.175 -0.281", "H 1.667 -2.012 -1.942", "H 2.562 -2.329 0.261", "H -1.610 0.987 -0.588", "H -3.181 1.995 0.211", "H -1.651 2.359 0.402", "H -1.063 -1.664 -3.106", "H -1.877 -2.390 -2.013"], "intermediate 2": ["O 0.516 0.184 -1.043", "Si -0.009 0.403 0.671", "Si -1.943 1.664 1.154", "Si 1.351 -0.354 2.445", "Si -1.252 -1.699 0.544", "F 0.957 1.867 0.534", "O -0.029 -1.720 -2.698", "O 1.991 1.773 -2.447", "H 0.268 -0.590 -1.650", "H -2.570 2.092 -0.132", "H -1.702 2.903 1.947", "H -2.965 0.859 1.881", "H 0.684 -1.408 3.260", "H 1.803 0.715 3.380", "H 2.584 -0.971 1.871", "H -1.897 -1.921 1.875", "H -0.448 -2.938 0.287", "H -2.374 -1.758 -0.449", "H 1.106 0.851 -1.538", "H 0.271 -2.605 -2.434", "H 2.916 1.778 -2.151", "H 1.708 2.701 -2.387", "H -0.968 -1.827 -2.920"], "saddle 4": ["O 0.154 1.554 0.023", "Si 0.373 0.261 1.134", "Si 2.514 -0.655 0.850", "Si -1.635 -0.931 1.433", "Si 0.292 -2.042 -1.415", "F 0.459 1.158 2.520", "O -1.927 2.973 0.184", "O 0.822 1.103 -2.276", "H -0.701 2.146 0.100", "H 2.452 -2.132 0.764", "H 3.343 -0.296 2.038", "H 3.163 -0.080 -0.352", "H -1.365 -2.223 2.111", "H -2.357 -1.161 0.160", "H -2.498 -0.106 2.324", "H -0.861 -2.366 -2.351", "H -0.109 -2.924 -0.250", "H 1.362 -2.936 -2.018", "H 0.443 1.441 -1.037", "H -2.722 2.441 0.008", "H -2.055 3.330 1.078", "H 0.123 1.335 -2.910", "H 0.727 0.109 -2.120"]}, "run_times": ["search by a learned potential (OrbMol-v2) plus a model of solvation, 4 runs (8 to 23 atoms): 21 to 972 s each on 16 vCPUs (AMD EPYC, Intel Xeon).", "convergence of saddles, with the descents to their ends, by B3LYP-D4 in C-PCM water, in PySCF, 8 runs (23 atoms): 401 to 1,293 s each on 8 vCPUs (AMD EPYC, Intel Xeon).", "relaxation of the lowest candidates by B3LYP-D4 in C-PCM water, in PySCF, 4 runs (23 atoms): 293 to 393 s each on 8 vCPUs (AMD EPYC).", "vibrations by B3LYP-D4 in C-PCM water, in PySCF, 9 runs (15 to 23 atoms): 125 to 659 s each on 16 vCPUs (AMD EPYC, Intel Xeon).", "def2-TZVPD single points in PySCF, in four functionals in SMD water, and in ωB97M-V also in C-PCM and a vacuum, 14 runs (2 to 23 atoms): 11 to 730 s each on 4 vCPUs (AMD EPYC, Intel Xeon).", "relaxation of the lowest candidates by B3LYP-D4 in C-PCM water, in PySCF, 5 runs (2 to 15 atoms): 12 to 141 s each on 4 vCPUs (AMD EPYC).", "vibrations by B3LYP-D4 in C-PCM water, in PySCF, 4 runs (2 to 12 atoms): 7 to 212 s each on 4 vCPUs (AMD EPYC).", "search by a learned potential (OrbMol-v2) plus a model of solvation, 2 runs (2 to 5 atoms): 11 to 16 s each on 4 vCPUs (AMD EPYC)."]}